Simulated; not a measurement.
{"material": "amorphous Ge₃₄Ga₂₄Se₄₂", "nominal_atomic_percent": {"Ga": 24.0, "Ge": 34.0, "Se": 42.0}, "how_its_cells_were_made": "A learned potential (a NEP) cooled 6 melts of about 100 atoms (starting temperature 1200 K) at 0.7 K/ps, under 0.3 GPa, and another, PET-MAD, annealed them. VASP, in r²SCAN+rVV10 without spin, then relaxed each glass's atoms and volume at 0 K. The melts were cooled under a load, which was chosen to bring six trial glasses near their measured densities. So fast a quench leaves more disorder than a real glass has, and the composition may really crystallise or unmix.", "cell": "Number 1 of 6. One cell's values scatter about the glass's.", "atoms_in_the_cell": {"Ga": 24, "Ge": 34, "Se": 42}, "structure": {"method": "A learned potential's quench, last relaxed in r²SCAN+rVV10 by our DFT code.", "cubic_cell_side_angstrom": 13.577, "positions_angstrom": {"Ga": [[9.37, 2.42, 12.36], [11.9, 5.6, 9.7], [0.86, 7.22, 11.94], [4.32, 8.12, 0.18], [8.46, 11.22, 8.5], [1.69, 7.47, 9.66], [12.0, 4.54, 13.43], [10.29, 1.1, 2.44], [5.72, 0.41, 3.49], [12.13, 2.08, 5.57], [5.49, 2.9, 6.45], [5.9, 2.54, 12.52], [12.88, 1.12, 12.39], [9.74, 12.93, 11.73], [11.07, 12.12, 5.22], [8.41, 0.75, 5.85], [5.13, 8.38, 9.87], [2.83, 5.77, 6.19], [1.05, 13.19, 9.93], [12.81, 10.89, 12.3], [4.82, 6.85, 3.82], [2.1, 1.18, 6.83], [8.9, 5.56, 7.85], [2.92, 2.16, 12.85]], "Ge": [[6.63, 6.16, 2.17], [3.24, 11.65, 5.08], [2.62, 10.44, 3.02], [5.67, 11.82, 4.74], [11.55, 5.07, 3.68], [5.96, 0.61, 9.92], [6.83, 10.65, 6.68], [10.23, 9.34, 8.53], [10.11, 7.49, 12.73], [1.36, 6.7, 2.26], [8.17, 9.15, 3.65], [5.4, 6.92, 6.3], [7.63, 12.33, 10.59], [9.52, 7.65, 6.79], [7.37, 3.78, 2.59], [11.65, 8.01, 1.14], [6.8, 10.62, 12.32], [7.39, 8.4, 5.83], [11.25, 7.1, 5.08], [4.38, 8.85, 2.5], [10.44, 13.11, 0.53], [11.83, 8.91, 3.47], [12.68, 5.87, 1.69], [12.59, 9.77, 7.81], [10.12, 10.62, 3.55], [9.74, 3.34, 3.36], [13.09, 7.64, 6.61], [4.04, 0.18, 1.51], [12.47, 13.08, 8.75], [0.78, 8.88, 3.4], [2.76, 11.03, 7.47], [7.8, 8.31, 12.3], [6.26, 10.36, 2.76], [1.18, 9.76, 8.97]], "Se": [[6.93, 4.89, 6.53], [4.61, 0.34, 12.63], [12.46, 2.42, 0.72], [11.26, 0.96, 10.58], [7.48, 7.84, 9.94], [10.71, 10.74, 11.33], [2.9, 5.29, 3.43], [6.39, 0.79, 7.17], [2.36, 0.24, 4.65], [9.87, 12.95, 7.17], [2.48, 6.45, 0.07], [3.05, 13.22, 8.5], [13.14, 11.24, 6.02], [3.3, 3.2, 7.33], [4.17, 4.03, 12.13], [0.27, 5.94, 8.18], [6.25, 6.6, 13.25], [13.39, 4.95, 11.51], [8.22, 13.58, 3.59], [9.72, 5.1, 12.91], [2.41, 1.94, 1.55], [11.22, 7.81, 10.42], [7.33, 2.14, 0.85], [5.45, 2.84, 3.94], [0.0, 8.95, 13.54], [12.13, 0.3, 3.91], [10.04, 10.84, 1.17], [4.97, 10.35, 8.32], [4.51, 9.73, 11.86], [1.63, 8.21, 5.58], [8.82, 7.18, 2.39], [1.39, 11.02, 11.08], [6.63, 11.78, 0.83], [9.76, 2.84, 5.77], [12.92, 12.74, 0.27], [7.38, 2.52, 10.61], [13.37, 3.89, 4.68], [3.84, 6.48, 9.51], [13.33, 1.63, 7.62], [10.19, 4.07, 9.1], [1.25, 1.74, 11.14], [2.6, 11.82, 1.1]]}}, "density": {"method": "The volume that VASP's r²SCAN+rVV10 gave after the learned potential's quench.", "known_error": "It was about 4% under the measured density in 32 chalcogenide glasses and films.", "g_per_cm3": 4.95}, "thermal_conductivity": {"method": "Calculated by the harmonic theory of Allen and Feldman, in r²SCAN+rVV10 without spin, by our plane-wave PAW DFT code. That relaxed the cell's atoms again at its volume, to 0.003 eV/Å, and found its force constants by perturbation theory, at 420 eV and Γ. They were interpolated to 4×4×4 wavevectors. The long-ranged forces of the Born charges are left out in this cell, and the levels there are smeared by 0.05 eV. A mode's diffusivity sums its couplings to the others by the heat flux, and we gave that sum's delta function a Gaussian's standard deviation of 0.49 meV, which is four spacings of the lower half of the modes. The modes have Bose–Einstein statistics, and the structure is frozen at every temperature. Anharmonicity, the long free paths of sound waves, any electrons' heat and a film's interfaces are left out.", "known_error": "It usually reads low, and it failed its check on changes. For about 35 chalcogenide glasses and films at room temperature, it gave a median of about 0.75 of the measured value, and 0.6 to 1.15 for eight in ten. Most bulk selenides read about 0.7, as did Ge₂Sb₂Te₅, the best-measured film, while one laboratory's films and two Te-rich glasses mostly read high. It followed the changes among bulk Ge–Ga–Se glasses, but among like tellurides it did worse than assuming none. Other temperatures are unchecked, and many such glasses soften or crystallise below 600 K.", "at_300_k_w_per_m_k": 0.252, "along_x_y_and_z_at_300_k_w_per_m_k": [0.255, 0.237, 0.264], "by_temperature_w_per_m_k": {"100 K": 0.215, "150 K": 0.236, "200 K": 0.245, "250 K": 0.249, "300 K": 0.252, "400 K": 0.255, "500 K": 0.256, "600 K": 0.257}, "notes_on_the_results": {"cautions": ["Its response to a field was very uneven, or off by over 10% by the program's estimate, so it was run again without the field."]}}, "run_times": ["r²SCAN+rVV10 relaxation, perturbation theory with a field and Allen–Feldman sums in our DFT code (100 atoms): 2,775 s on 16 vCPUs (AMD EPYC).", "r²SCAN+rVV10 relaxation, perturbation theory and Allen–Feldman sums in our DFT code (100 atoms): 2,474 s on 16 vCPUs (AMD EPYC)."]}